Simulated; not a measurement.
{"formula": "Ca3Zr2O7", "space_group": "Cmcm", "property": "effective masses", "method": {"name": "r²SCAN without spin–orbit coupling or phonons, as the bare bands' conductivity masses, averaged over each edge's carriers at 300 K", "program": "The DFT code and BoltzTraP2 26.3.1", "known_error": "In our tests against HSE06 with spin–orbit coupling, r²SCAN's mean masses were 8% off for the electrons of 12 semiconductors and 13% off for the holes of nine, which were mostly too light."}, "notes": ["A carrier's mass is the harmonic mean over directions.", "The distance to the next band is the least at one k-point, among the states within 0.1 eV of the edge.", "The remaining notes are on the crystal's structure and ground state.", "The gap in r²SCAN is typically 20 to 30% too narrow, by our tests."], "caution": "The crystal's structure or ground state is in some doubt; see the notes after the results.", "values": {"electron_mass_mₑ": 0.76, "electron_masses_by_direction_mₑ": {"along c": 0.48, "along b": 0.58, "along a": 7.1}, "electron_density_of_states_mass_mₑ": 1.0, "effective_density_of_conduction_states_at_300_K_per_cm3": 2.7e+19, "conduction_bottom_at": "Γ", "distance_to_the_next_conduction_band_eV": 0.14, "hole_mass_mₑ": 2.9, "hole_masses_by_direction_mₑ": {"along c": 2.1, "along b": 2.8, "along a": 5.5}, "hole_density_of_states_mass_mₑ": 3.3, "effective_density_of_valence_states_at_300_K_per_cm3": 1.5e+20, "valence_top_at": "Γ", "distance_to_the_next_valence_band_eV": 0.01}, "structure": {"cell": {"a": 19.847, "b": 5.753, "c": 5.738}, "sites": [["Ca", "4c", 0, 0.2217, 0.25], ["Ca", "8g", 0.1923, 0.2435, 0.25], ["Zr", "8g", 0.1014, 0.745, 0.25], ["O", "4c", 0, 0.6296, 0.25], ["O", "8e", 0.0763, 0, 0], ["O", "8e", 0.3726, 0, 0], ["O", "8g", 0.2008, 0.8529, 0.25]], "relaxed_in": "r²SCAN", "starting_structure": "a calculated one from the Materials Project"}, "ground_state": {"method": "r²SCAN", "program": "dft", "energy_above_hull_meV_per_atom": 61, "magnetic_order": "none"}, "notes_on_the_results": {"notes": ["The remaining notes are on the crystal's structure and ground state.", "Another structure of this formula, one built by analogy in space group Cmc2_1, lies 37 meV per atom below the crystal."]}, "run_times": {"this_property": ["r²SCAN single point with band energies, 5 runs (24 atoms, 32 k-points): from 11 s (bands at 42 k-points) to 43 s (bands at 320 k-points) on 16 vCPUs, summing to 2.4 min.", "BoltzTraP2, band interpolation and Boltzmann transport (24 atoms, 10 bands, 380 irreducible k-points): 8 s on 4 vCPUs (AMD EPYC).", "Together these used 39 vCPU-minutes."]}}